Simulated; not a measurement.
{"formula": "CeFe4Sb12", "space_group": "Im-3", "property": "electric field gradients and quadrupole couplings", "method": {"name": "r²SCAN", "program": "dft", "known_error": "In our tests on 74 crystals, none a known magnet or with a U, 83 quadrupole couplings lay typically 10% from the measured ones, but small ones can be far off, and in four salts with nearly degenerate d orbitals Fe's Mössbauer splittings were mostly 1.6 to 3 times too large."}, "notes": ["The gradients are for atoms at rest. Vzz is the tensor's principal value of largest size. A coupling is the size of eQVzz/h, for the isotope's tabulated quadrupole moment Q (Stone, IAEA, INDC(NDS)-0833, 2021).", "Spin–orbit coupling is left out, which can move the gradients at and beside Ce and Sb. In our tests it moved some heavy elements' by next to nothing, and Bi's in Bi₂Se₃ by over half.", "The remaining notes are on the crystal's structure and ground state.", "r²SCAN leaves the 4f electron of trivalent Ce at the Fermi level, which can make an insulator a metal. A partly filled 4f shell has several states in r²SCAN, and a calculation can end in one that is up to 0.1 eV per atom above the lowest. r²SCAN puts the magnetic metals Cr, Fe and Co too low in energy beside many of their compounds, so one that has been made can seem unstable, most of all where that element is among its competing phases.", "r²SCAN can give a metal moments that are too large, or that the real one lacks, and can choose the wrong order."], "caution": "Some of these results are doubtful; see the notes after them.", "values": {"sites": {"Ce": {"Vzz_1e21_V_per_m2": null}, "Fe": {"Vzz_1e21_V_per_m2": 4.49, "asymmetry": 0.12}, "Sb": {"Vzz_1e21_V_per_m2": -21.6, "asymmetry": 0.32, "Vzz_axis": "along ⟨100⟩", "isotope": "121Sb", "quadrupole_coupling_size_MHz": 283, "highest_NQR_line_MHz": 83.4}}}, "structure": {"cell": {"a": 9.136}, "sites": [["Ce", "2a", 0, 0, 0], ["Fe", "8c", 0.25, 0.25, 0.25], ["Sb", "24g", 0, 0.1617, 0.3356]], "relaxed_in": "r²SCAN", "starting_structure": "a calculated one from the Materials Project"}, "ground_state": {"method": "r²SCAN", "program": "dft", "energy_above_hull_meV_per_atom": 47, "magnetic_order": "ferrimagnetic"}, "notes_on_the_results": {"notes": ["In 10²¹ V/m², Vzz comes out as +1.61 (asymmetry 0.77) at Ce. That isn't given as a value, since the f shell may be partly filled, and this calculation can't be relied on for which of its orbitals are filled.", "By Löwdin's projections, Sb's p orbital along the axis of Vzz holds 1.22 electrons, and the two across it 1.05 each on average. These counts move charge from anions to cations, so they compare only between sites with like neighbours, and to about 0.03 electron. In our tests an imbalance of under 0.2 electron followed the gradient poorly.", "At Fe, a coarser mesh of k-points may change the gradient by up to a quarter, or by 0.04 × 10²¹ V/m² where it is small.", "The gradients are those of the magnetic state, whose order, uneven filling of the orbitals or slight distortion can give a site a gradient or an asymmetry that the structure's symmetry forbids. Where it makes a site's atoms differ, the largest is given. Vzz runs from −21.6 to −17.1 at Sb and from +2.21 to +4.49 at Fe. An NQR line leaves out the hyperfine field of that order, which would split it.", "The remaining notes are on the crystal's structure and ground state.", "In its magnetic order, a distortion shifts atoms by up to 0.02 Å, which is averaged out in the structure that is given."]}, "run_times": {"this_property": ["r²SCAN single point with electric field gradients, 2 runs (17 atoms, spin-polarised): 4.3 min (256 k-points) and 4.9 min (500 k-points) on 16 vCPUs (AMD EPYC).", "r²SCAN single point (17 atoms, 256 k-points, spin-polarised): 3.6 min on 32 vCPUs (Intel Xeon).", "Together these used 4.4 vCPU-hours."]}}